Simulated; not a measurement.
{"formula": "Mg2TeS", "space_group": "R3m", "property": "band gap", "method": {"name": "HSE06, without phonons or spin–orbit coupling, but for the values that name the coupling", "program": "dft", "known_error": "In our tests on 150 semiconductors to which it gave 1 to 4 eV, HSE06 missed the measured gap by 0.3 eV on average, and was up to about 1 eV too narrow in ionic ones."}, "notes": ["The change that spin–orbit coupling makes to the gap is from HSE06 made self-consistent with it.", "In our tests on 16 gaps under 4 eV, HSE06 with the coupling was 0.2 eV narrower than measured on average, and it can be 1 eV narrower in an ionic crystal."], "caution": "The crystal's structure or ground state is in some doubt; see the notes after the results.", "structure": {"cell": {"a": 4.26, "c": 21.056}, "sites": [["Mg", "3a", 0, 0, 0], ["Mg", "3a", 0, 0, 0.4805], ["Te", "3a", 0, 0, 0.6124], ["S", "3a", 0, 0, 0.1159]], "relaxed_in": "r²SCAN+rVV10", "starting_structure": "a calculated one from the Materials Project"}, "values": {"band_gap_eV": 2.36, "gap_type": "direct", "valence_top_at": "Γ", "conduction_bottom_at": "Γ", "least_direct_gap_eV": 2.36, "band_gap_with_spin_orbit_eV": 2.06, "least_direct_gap_with_spin_orbit_eV": 2.06}, "ground_state": {"method": "r²SCAN+rVV10", "program": "dft", "energy_above_hull_meV_per_atom": 97, "band_gap_eV": 2.05, "band_gap_with_spin_orbit_eV": 1.78, "magnetic_order": "none"}, "notes_on_the_results": {"notes": ["The remaining notes are on the crystal's structure and ground state.", "Another structure of this formula, one from Alexandria in space group I-42d, lies 42 meV per atom below the crystal."]}, "run_times": {"this_property": ["HSE06 single point with band energies (4 atoms, 108 k-points, bands at 1 k-point): 11 s on 16 vCPUs (AMD EPYC).", "HSE06 single point (4 atoms, 32 k-points): 6 s on 16 vCPUs (AMD EPYC).", "HSE06+SOC single point (4 atoms, 32 k-points): 18 s on 16 vCPUs (AMD EPYC).", "Together these used 9.3 vCPU-minutes."]}}